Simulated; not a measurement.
{"formula": "Sc3Ru4Ga", "space_group": "P4/mmm", "property": "relaxed structure and formation energy", "method": {"name": "r²SCAN", "program": "dft", "known_error": "On alloys and other crystals with few anions or none in our tests, it missed measured formation enthalpies by 0.05 eV per atom and volumes by 1.5% on average. Its competing phases and elements may have used any of our builds. Put on one zero, their energies agreed within 0.13 meV per atom in nine of ten, but about one magnetic run in fifty ended in another state."}, "notes": ["A learned potential took the relaxation's first steps, and DFT finished it. No distortion of lower symmetry was looked for, except any that an order of spins or orbitals brings, so the crystal may be unstable against one.", "The hull is built from a list of measured and predicted phases of these elements, in the same method. Most of those were relaxed by a learned potential and then loosely by DFT, which in a few left the potential's cell as it was.", "In our tests the cohesive energies of 22 transition metals missed by 0.4 eV per atom on average, and a compound carries its elements' errors in proportion.", "The states at the Fermi level are averaged over about 0.1 eV.", "A label such as Sc1 counts that element's sites, in the structure's order.", "The formation energy is relative to hcp Sc (ferromagnetic in r²SCAN, unlike the real metal; the moments lower that metal by about 40 meV per Sc atom), hcp Ru and α-Ga.", "Our list of phases has no other structure of this formula, so none was compared."], "values": {"formation_energy_eV_per_atom": -0.511, "energy_above_hull_meV_per_atom": 34, "cohesive_energy_eV_per_atom": 5.52, "band_gap_eV": 0.0, "states_at_fermi_level_per_eV_per_atom": 0.89, "unenhanced_sommerfeld_coefficient_mJ_per_K2_per_mol_of_atoms": 2.1, "density_g_per_cm3": 8.1, "volume_Å3_per_atom": 15.6, "magnetic_order": "none", "dimensions_of_bonding": 3, "is_polar": false, "nearest_neighbours_Å": {"Ru–Ga": 2.63, "Sc–Ru": 2.76}, "neighbours": {"Sc1": "8 Ru at 2.76 Å and 6 Sc (4 at 3.17 and 2 at 3.21 Å)", "Sc2": "8 Ru (4 at 2.76 and 4 at 2.77 Å), 1 Ga at 3.00 Å and 5 Sc (4 at 3.17 and 1 at 3.21 Å)", "Ru1": "8 Sc at 2.76 Å and 6 Ru (4 at 3.17, 1 at 3.21 and 1 at 3.23 Å)", "Ru2": "4 Ga at 2.63 Å, 6 Ru (1 at 2.76, 4 at 3.17 and 1 at 3.23 Å) and 4 Sc at 2.77 Å", "Ga": "8 Ru at 2.63 Å and 2 Sc at 3.00 Å"}, "shortest_distances_of_other_pairs_Å": {"Ga–Ga": 3.17}, "lowest_mixture_of_other_formulas": [{"formula": "ScRu2", "space_group": "P6_3/mmc", "share_of_atoms": 0.438, "formation_energy_eV_per_atom": -0.404, "structure_is_from": "the Materials Project"}, {"formula": "ScRuGa", "space_group": "P-62m", "share_of_atoms": 0.312, "formation_energy_eV_per_atom": -0.665, "structure_is_by_analogy": true}, {"formula": "Sc6Ru5Ga", "space_group": "Immm", "share_of_atoms": 0.25, "formation_energy_eV_per_atom": -0.641, "structure_is_from": "Alexandria"}], "energy_above_that_mixture_meV_per_atom": 34}, "structure": {"cell": {"a": 3.169, "c": 12.423}, "sites": [["Sc", "1a", 0, 0, 0], ["Sc", "2g", 0, 0, 0.2587], ["Ru", "2h", 0.5, 0.5, 0.1292], ["Ru", "2h", 0.5, 0.5, 0.3891], ["Ga", "1b", 0, 0, 0.5]], "relaxed_in": "r²SCAN", "before_relaxation": {"source": "a calculated one from the Alexandria database", "space_group": "P4/mmm", "cell": {"a": 3.188, "c": 12.548}, "sites": [["Sc", "1a", 0, 0, 0], ["Sc", "2g", 0, 0, 0.2574], ["Ru", "2h", 0.5, 0.5, 0.1299], ["Ru", "2h", 0.5, 0.5, 0.3897], ["Ga", "1b", 0, 0, 0.5]]}}, "notes_on_the_results": {"notes": ["Weak moments appear on a coarse mesh of k-points, but not on the finest."]}, "run_times": {"relaxation_and_ground_state": ["The learned potential PET-MAD, first guess at the structure, which DFT may not use (8 atoms): 16 s on 4 vCPUs (AMD EPYC).", "r²SCAN single point, 20 runs: from 8 s (8 atoms, 72 k-points, spin-polarised) to 55 s (8 atoms, 676 k-points, spin-polarised) on 4 vCPUs (AMD EPYC), summing to 7.2 min.", "r²SCAN single point (16 atoms, 128 k-points, spin-polarised, light settings): 11 s on 16 vCPUs (AMD EPYC).", "r²SCAN relaxation, 2 runs (8 atoms): 10 s (676 k-points, 4 steps) and 18 s (288 k-points, spin-polarised, 5 steps) on 16 vCPUs (AMD EPYC).", "r²SCAN single point with band energies (8 atoms, 392 k-points, bands at 198 k-points): 10 s on 16 vCPUs (AMD EPYC).", "Together these used 43 vCPU-minutes."]}}